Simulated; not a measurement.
{"formula": "Cs2MnSnTe4", "space_group": "Fddd", "property": "electric field gradients and quadrupole couplings", "method": {"name": "r²SCAN+rVV10", "program": "dft", "known_error": "In our tests on 74 crystals, none a known magnet or with a U, 83 quadrupole couplings lay typically 10% from the measured ones, but small ones can be far off, and in four salts with nearly degenerate d orbitals Fe's Mössbauer splittings were mostly 1.6 to 3 times too large."}, "notes": ["The gradients are for atoms at rest. Vzz is the tensor's principal value of largest size. A coupling is the size of eQVzz/h, for the isotope's tabulated quadrupole moment Q (Stone, IAEA, INDC(NDS)-0833, 2021).", "Spin–orbit coupling is left out, which can move the gradients at and beside Sn and Te. In our tests it moved some heavy elements' by next to nothing, and Bi's in Bi₂Se₃ by over half.", "The gradients are those of the magnetic state, whose order, uneven filling of the orbitals or slight distortion can give a site a gradient or an asymmetry that the structure's symmetry forbids. Where it makes a site's atoms differ, the largest is given. An NQR line leaves out the hyperfine field of that order, which would split it.", "The remaining notes are on the crystal's structure and ground state.", "Without a U, the gap in r²SCAN+rVV10 of a compound with moments on an open d shell can be several times too narrow.", "r²SCAN+rVV10 can choose the wrong magnetic order, or give one to a crystal that really has none."], "caution": "Some of these results are doubtful; see the notes after them.", "structure": {"origin_choice": 2, "cell": {"a": 6.768, "b": 14.936, "c": 25.973}, "sites": [["Cs", "16g", 0.125, 0.125, 0.4403], ["Mn", "8a", 0.125, 0.125, 0.125], ["Sn", "8b", 0.125, 0.125, 0.625], ["Te", "32h", 0.1241, 0.2751, 0.9363]], "relaxed_in": "r²SCAN+rVV10", "starting_structure": "a measured one from the Crystallography Open Database"}, "values": {"sites": {"Cs": {"Vzz_1e21_V_per_m2": 3.69, "asymmetry": 0.97, "isotope": "133Cs", "quadrupole_coupling_size_MHz": 0.306, "highest_NQR_line_MHz": 0.059}, "Mn": {"Vzz_1e21_V_per_m2": -0.72, "asymmetry": 0.4, "Vzz_axis": "along c", "isotope": "55Mn", "quadrupole_coupling_size_MHz": 5.72, "highest_NQR_line_MHz": 1.67}, "Sn": {"Vzz_1e21_V_per_m2": -0.3, "asymmetry": 0.7}, "Te": {"Vzz_1e21_V_per_m2": 48.0, "asymmetry": 0.38}}}, "ground_state": {"method": "r²SCAN+rVV10", "program": "dft", "energy_above_hull_meV_per_atom": 4, "magnetic_order": "antiferromagnetic"}, "notes_on_the_results": {"notes": ["By Löwdin's projections, Mn's d orbitals hold 5.39 electrons, and dxy + dx²−y² − (dxz + dyz)/2 − dz² is 0.00, with z along the axis of Vzz. These counts move charge from anions to cations, so they compare only between sites with like neighbours, and to about 0.03 electron. A positive imbalance makes Vzz more positive, but uneven p orbitals, which aren't counted, often outweigh it.", "Where the asymmetry is near 1, Vzz's sign and axis say little."]}, "run_times": {"this_property": ["r²SCAN+rVV10 single point with electric field gradients (32 atoms, 48 k-points, spin-polarised): 2.5 min on 16 vCPUs (AMD EPYC).", "r²SCAN+rVV10 single point (32 atoms, 48 k-points, spin-polarised): 4.0 min on 16 vCPUs (AMD EPYC).", "Together these used 1.7 vCPU-hours."]}}